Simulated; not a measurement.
{"film": "RhSi", "face": "MnP-type RhSi(011)", "precursor": "Rh(acac)3", "co_reactants": ["SiCl4", "H2"], "abbreviations": {"Hacac": "acetylacetone (enol), C5H8O2", "acac": "acetylacetonate, C5H7O2"}, "about": "A calculated cycle of thermal atomic layer deposition (ALD), in growth on one face of the film itself, so it says nothing of nucleation on another material. Its values are calculated, and use a measurement only where they say so. The precursor and the process may never have been tried, and volatility wasn't calculated. * marks an adsorbed species, (g) a gas and (s) a solid. Formulas show which atoms are joined, and no multiple bonds.", "caveat": "In rev-vdW-DF2's tests of this slab with Cl, CO and an adatom, a finer k-mesh than the energies' moved an energy of adsorption by up to 0.02 eV (1.2%), and more held layers by 0.05 eV (3.8%), where the percentages are of those energies' mean size. The film is taken to be this form of the crystal, though it may grow in another, or be amorphous.", "series": ["Thermal ALD on MnP-type RhSi(011) with SiCl4 and then H2, in which the metal's precursor changes", "Thermal ALD on MnP-type RhSi(011) from Rh(acac)3, in which the co-reactant changes", "Thermal ALD from Rh(acac)3 and SiCl4 and then H2, in which the film or its face changes"], "conditions": "Rh(acac)3 at 10 Pa for 2 s, then SiCl4 at 100 Pa for 10 s, then H2 at 100 Pa for 10 s, each followed by 5 s in vacuum.", "method": {"slab": "The slab was cut from the crystal at rev-vdW-DF2's lattice (a = 5.570, b = 3.107, c = 6.393 Å), and is 7.0 Å thick, with its lowest 50% of atoms held and Si outermost. In rev-vdW-DF2 it had the lowest surface energy of 38 endings of 9 low-index faces that aren't polar, each in its smallest cell, at chemical potentials midway between those of the film's equilibria with its two neighbouring solids.", "dft": "Plane-wave PAW DFT in our DFT code. Each adsorbed fragment and each step was calculated alone on a slab about 11 to 14 Å wide. Learned potentials proposed poses and paths, and rev-vdW-DF2 gave the structures and the adsorbates' harmonic vibrations. r²SCAN+rVV10, optB88-vdW and RPBE are single points on those. optB88-vdW is close kin to rev-vdW-DF2, so their agreement shows little. RPBE has no dispersion, and can leave a molecule unbound on those structures, which acts as a false barrier to its landing, so its kinetics means little for bulky precursors.", "network": "The steps were listed by rule: the loss of each ligand, the scissions of small fragments, chosen transfers of H and of ligands, and the ways to volatile products. A step outside that list may be faster. A metal complex or silane that any of our cycles doses is taken only in the pose in which it lands, even where a step makes it on the face. Some have a form that is lower by 0.2 to about 2 eV, so such a step can be far too slow. A larger ligand breaks down only by the one or two routes that a rough search with the learned potential PET-MAD found easiest, and takes H in one order. That choice matters: for one Ru precursor, adding other cycles' carbon fragments cut the growth 7 to 600 times, and the precursor's own deposition thousands of times.", "rates": "Harmonic transition-state theory, on the adsorbates' own modes less a saddle's lowest, with those under 50 cm⁻¹ raised to that, and ideal gases with their full entropy. There's no tunnelling, and equivalent paths count once. Diffusion and a molecule's landing in its adsorbed state are assumed to have no barrier. An atom joins or leaves a solid, with no barrier, as a bare adatom. On a flat face a lone one usually lies well above the solid, so the last ligand may leave more easily at a real step or island. A metal atom can also do so with one of the face's O, as at a kink, and in a further run with one halogen. Either can give etching, which may or may not be real. Where DFT's layers of a compound film's own elements, or of Al or Zn, gather into islands, atoms also pass straight between those and the solids, which can speed etching as well as growth, though a step's values are a lone adatom's. Other atoms first have to leave theirs.", "simulation": "Our own mean-field rate equations, with 15 sites a nm² and nothing fitted to measurements, ran from the clean face for up to 100 cycles. Residues can go on building up for thousands, so even a growth that isn't marked as still changing may later fall, or stop. By-products never return, one with a metal, Si or B but no C or H leaves no faster than its vapour pressure in that functional allows (where it isn't also a reactant, and the calculated solids and 100 Pa of O2 can make it up; RPBE's is often many powers of ten above the others', and can give false etching), and the face keeps its structure. In a cycle, residues stay on top and block the face, and a solid that their chemical potentials favour is only noted. The precursor was also run by itself, on the steps that all its cycles on this face share, and once more with its metal's carbides, nitrides, oxides and phosphides free to grow and one atomic layer of the film within reach. Any carbon of its own can also become graphite, with no barrier, in a third such run, and in no other. In those three its own O, and its N except on a nitride, are crowded as its other fragments are. No other solid has a surface of its own, so the model can miss the growth of an oxide that ends a real window. The cycles ended sooner only where they repeated exactly, or were very slow to integrate. Any others are marked as still changing if their deposit varied by over 5% plus 0.005 atoms a nm² in the last 30, unless they swing. A swing's mean can depend on the time steps. The metal and each calculated compound of the film's two elements can grow, with no barrier to nucleation or to mixing, though a bare metal atom reaches a compound only through its pure solid, and one atomic layer of the earlier film can react in each cycle, or in the whole of a reactant's run by itself. Many windows rest on that depth. Si or B that nothing takes up stays adsorbed, so its dose limits itself by assumption. Bare foreign adatoms that are under 1e-20 a site name no solid, unless the face also holds islands of them, or bare carbon chains. A gas whose solids weren't calculated is assumed to have another halide's vapour pressure: RhCl3 takes RhI3's. In rev-vdW-DF2 at 300 °C, 37 pairs of one metal's like chlorides, bromides and iodides, of which at least one was under 100 Pa, differed by a mean 0.8 powers of ten (6% of the free energy of vaporisation), and Mo's and Rh's fluorides by up to 4.", "crowding": "A fragment's binding weakens as in DFT's layers of it, or of one with the same two or more atoms other than H, and steeply beyond the densest, which a small cell can make too sharp for a large ligand. Any other, and NH3, is raised by the layer's spreading pressure times its van der Waals footprint, and if it's volatile by at most its binding. Any attraction in DFT's layers is left out, unless single atoms gather into islands. A gas with a calculated vapour pressure counts as volatile above 1e-4 Pa, a sharp switch that can itself start or stop the growth. Only this cycle's own layers lend their curves, so another cycle on this face may crowd the same fragment differently. A molecule that may lie on top of the layer takes almost no room, so one that evaporates slowly can pile up past a layer. A metal complex's saddle is raised as its reactants are, and any other by the mean of its two sides. There are no hydrogen bonds between unlike species, so NH3 and H2O are hindered too much. In 5678 of our rev-vdW-DF2 calculations of a fragment or a saddle in a layer of another, made after this rule was chosen, the mean rise was 0.52 eV, and 0.80 eV by this rule, whose mean error was 0.50 eV (77% of the rises' mean size). 40% of those layers were of O, CO, Cl or F, and 75% on pure metals. A full layer can jam, since a step's products need their whole size in it, which can give a false lack of growth. Growth can be very sensitive to those sizes: making one residue 7% smaller cut one cycle's a hundredfold, and giving fragments that differ only in H their own sizes, in place of one, moved some onsets by over 200 K, in several functionals alike. The model also assumes that H crowds only H, that bare metal atoms crowd only each other, that a co-reactant's own O, N, halogen, Si, B, Al or Zn species crowd only each other (but for O beside a halide or oxide precursor), and that all the rest crowd each other. In DFT's layers those groups do crowd each other. The assumption stands in for a real layer's defects and for reactions on top of it, so the groups' amounts can add up to more than a real face holds. One further run has a single group. Where a layer was calculated in two cells, and its lone fragment binds more strongly in the wider one than in the narrower, that gain is left out, as is any smaller repulsion."}, "checks_against_measurements": ["This model missed our pass mark against published processes (70% of each outcome right, and temperatures within 50 K, better than guessing their median and 75% in order). So did an earlier version, whose cases guided its changes. It ran at its own doses, on flat faces, and is fitted to no case, but wasn't built blind to any. Growth counted, self-limited or not, at any temperature that the paper tried, unless one foreign solid stayed favoured. The figures are rev-vdW-DF2's. Its new cases are too few for a pass. Of 6 processes that grew the metal, it grew it in 3, but all of those are just old cases with one more dose. In 6 that grew an oxide or a nitride, it grew no metal, but nothing else either. For 7 precursors, its temperatures of decomposition were a mean 219 K from the published ones (42% of the absolute temperature; +162 K with its sign), or 120 K (23%; +40 K) if their carbon can become graphite, against 85 K for guessing their median. Many of the published ones are only upper bounds, and one is disputed. On the old cases, which are no test of the changes, it grew the metal in 19 of the 24 that did (RPBE in 4, and rev-vdW-DF2 in 2 if every adsorbate crowds every other), and wrongly in 3 of the 11 that didn't. It was off by 78 K (16%; +58 K) in 18 lowest reported temperatures of growth, against 47 K for guessing, and by 267 K (50%; +255 K) in 8 of decomposition, or 126 K (24%; +37 K) with graphite, against 86 K. Temperatures outside 50 to 650 °C count as those ends, and without graphite 9 of the 15 precursors didn't decompose below 650 °C. Most of the processes that grew the metal burn the ligands of Ru, Rh or Ir, and none confirms the model's growth from a chloride, or of a silicide or an aluminide.", "Against the tabulated enthalpies of 26 whole reactions of 12 precursors (halides, carbonyls and RuO₄), for each molecule of precursor, the mean absolute error was 1.57 eV (47% of the mean size) in rev-vdW-DF2, 1.59 (47%) in r²SCAN+rVV10, 1.94 (57%) in optB88-vdW and 1.76 (52%) in RPBE. Every one was too far uphill in every method, so the methods' spread doesn't show this error. VASP repeated three of them in all but RPBE, and was a further 0.05 to 0.36 eV uphill (2% to 13% of the error). In rev-vdW-DF2, 93 differences between them of over 0.3 eV (5.1 on average) were 15% off, and 95% had the right sign. So rev-vdW-DF2 missed our pass mark (0.5 eV and 15%). For 3 that burn two precursors' ligands, the mean absolute error was 5.53 eV (8.9% of the mean size) in rev-vdW-DF2, 4.46 (7.1%) in r²SCAN+rVV10, 5.67 (9.1%) in optB88-vdW and 4.88 (7.8%) in RPBE. So rev-vdW-DF2 missed our pass mark (the same).", "Against 15 barriers of small molecules on Ru, Rh, Ir and NiAl, derived from measurements (three are those of functionals that match molecular beams, one of them RPBE), the mean absolute error was 0.41 eV (46% of the mean size) in rev-vdW-DF2, 0.50 (55%) in r²SCAN+rVV10, 0.35 (39%) in optB88-vdW and 0.16 (18%) in RPBE. On average rev-vdW-DF2 put the 7 from the gas 0.56 eV (77%) too low, the 5 splittings on the surface 0.29 eV (31%) too low and the 3 recombinations 0.28 eV (22%) too high. In rev-vdW-DF2, 29 differences between them of over 0.2 eV (0.87 on average) were 58% off, and 86% had the right sign. So rev-vdW-DF2 missed our pass mark (0.2 eV and 25%, with differences under 50% off and 85% right in sign). RPBE met it. Trends between faces are barely tested. No measured case had a halogen, a precursor or a large ligand, or was on Mo or a silicide.", "Against 9 binding energies of H, O and small molecules on Ru, Rh and Ir, derived from measurements, the mean absolute error was 0.33 eV (29% of the mean size) in rev-vdW-DF2, 0.49 (43%) in r²SCAN+rVV10, 0.33 (29%) in optB88-vdW and 0.29 (25%) in RPBE. In rev-vdW-DF2, all of them were too strong. RPBE's error is mostly that of NH₃ and two alkanes, which it binds too weakly or not at all. In rev-vdW-DF2, 7 differences between them of over 0.2 eV (0.61 on average) were 25% off, and 100% had the right sign. So rev-vdW-DF2 missed our pass mark (0.2 eV and 25%, with differences under 50% off and 85% right in sign). Trends between faces are barely tested. No measured case had a halogen, a precursor or a large ligand, or was on Mo or a compound."], "this_network": {"fragments": 82, "steps": {"with a saddle": 114, "with no saddle on their lowest proposed path": 2, "with an estimated top": 4, "dropped, since a fragment of theirs falls apart by itself": 1}, "layers": 17}, "how_steps_are_given": "Each functional's list is the reaction energy and the barrier (electronic, in eV), and log10 of the rate constant per second at 200, 300 and 400 °C. All are for the bare face, and count from reactants that lie apart, so crowding changes them. A rate is the constant times each reactant's coverage, and a landing's is for one site at its dose's pressure. The bonds and the prefactor are rev-vdW-DF2's, and the prefactor goes with the electronic barrier at 300 °C. The lists of fastest steps rank only scissions, chosen transfers and desorption, and not additions or most other reverse steps, which may be faster.", "cycle": {"simulation": "rev-vdW-DF2's at 325 °C", "outcome": "self-limited growth, off the film's composition, with solid C favoured", "its last cycle's balance for each Rh atom, to two figures, without traces but with side reactions, which an endless supply of gas can make huge": "Rh(acac)3(g) + 0.22 SiCl4(g) + 0.44 H2(g) → 0.21 Rh2Si(s) + 0.57 Rh(s) + 0.086 CH3CHCH2(g) + 2.8 CH3CCH(g) + 1.8 CH2CO(g) + 0.11 C2H4(g) + 0.14 CO2(g) + 0.37 C2H2(g) + 1.6 CO(g) + 0.87 HCl(g) + 2.2 H2O(g)", "route": "One closed route along that cycle's net flows, for one unit of Rh. Others run beside it, so its net reaction needn't be the balance. On balance this route takes up no SiCl4.", "net": {"reaction": "Rh(acac)3(g) + 3/2 H2(g) → Rh(s) + 3 CH3CCH(g) + 3 CH2CO(g) + 3 H2O(g)", "electronic energy, and free energy at 200, 300 and 400 °C with each gas at 1 bar, in eV": {"rev-vdW-DF2": [9.37, 3.27, 2.1, 0.95], "r²SCAN+rVV10": [10.16, 4.06, 2.89, 1.73], "optB88-vdW": [9.52, 3.42, 2.25, 1.09], "RPBE": [7.1, 1.01, -0.17, -1.32]}, "agreement": "The functionals disagree on the sign at 300 °C, where they differ by up to 3.06 eV, or 165% of its mean size.", "by_other_methods": {"about": "Enthalpy at 298 K, partly from measurement. The gases and the solid's free atoms are in each method, in Gaussians, with rev-vdW-DF2's vibrations. The atoms condense by their elements' measured enthalpies of sublimation (CRC Handbook, 2000), and a compound forms from its elements in rev-vdW-DF2. It has no spin–orbit coupling, whose lowering of a heavy atom would put deposition further downhill. No rate or simulation uses it. Against the tabulated enthalpies of 12 reductions of gaseous halides and oxides by H₂, the mean absolute error was 0.46 eV (20% of the mean size) in ωB97M-V, 0.55 (23%) in ωB97M(2) and 0.35 (15%) in CCSD(T). So ωB97M-V missed our pass mark (0.5 eV and 15%). On the 26 reactions by which the slabs' methods were checked, the mean absolute error was 0.72 eV (21% of the mean size) in ωB97M-V, 0.85 (25%) in ωB97M(2) and 0.32 (9.4%) in CCSD(T). On the 3 that burn ligands, the mean absolute error was 1.68 eV (2.7% of the mean size) in ωB97M-V, 1.68 (2.7%) in ωB97M(2) and 0.32 (2.1%) in CCSD(T) (on the 1 that gave a value). No scored case had Rh or Ir.", "enthalpy_at_25_°C_eV": {"ωB97M-V": 7.75, "ωB97M(2)": 8.24}}}, "doses": [{"dose": "Rh(acac)3", "sum": "Rh(acac)3(g) → Rh(s) + 3 CH3CCH(g) + 3 CH2CO(g) + 3 OH*", "steps": [{"step": "Rh(acac)3(g) → Rh(acac)3*", "rev-vdW-DF2": [-1.7, 0.0, 3.6, 3.6, 3.5], "r²SCAN+rVV10": [-2.1, 0.0, 3.6, 3.6, 3.5], "optB88-vdW": [-1.85, 0.0, 3.6, 3.6, 3.5], "RPBE": [0.98, 0.98, -15.2, -13.3, -12.0]}, {"step": "Rh(acac)3* → Rh(acac)2* + acac*", "note": "Its top isn't a converged saddle, but is held where a learned potential's was.", "rev-vdW-DF2": [-3.26, 0.61, 7.5, 8.7, 9.5], "r²SCAN+rVV10": [-3.37, 0.57, 7.9, 9.0, 9.8], "optB88-vdW": [-3.25, 0.42, 9.6, 10.4, 10.9], "RPBE": [-2.66, 0.23, 11.6, 12.0, 12.3], "log10_prefactor": 14.1}, {"step": "Rh(acac)2* → Rh(acac)* + acac*", "rev-vdW-DF2": [-0.9, 0.46, 7.6, 8.4, 9.0], "r²SCAN+rVV10": [-0.89, 0.58, 6.3, 7.4, 8.2], "optB88-vdW": [-0.7, 0.43, 7.9, 8.7, 9.3], "RPBE": [-0.27, 0.34, 8.9, 9.5, 10.0], "bonds_at_the_saddle": "Rh–O 3.06 Å", "log10_prefactor": 12.5}, {"step": "Rh(acac)* → Rh* + acac*", "rev-vdW-DF2": [0.78, 1.26, 1.1, 3.3, 4.8], "r²SCAN+rVV10": [0.84, 1.35, 0.0, 2.4, 4.1], "optB88-vdW": [0.85, 1.23, 1.4, 3.5, 5.0], "RPBE": [0.99, 0.99, 1.6, 3.5, 4.9], "bonds_at_the_saddle": "Rh–C 4.51 Å", "log10_prefactor": 14.3}, {"step": "acac* → CH3C(O)CHC(CH2)O* + H*", "times": "3", "rev-vdW-DF2": [-0.22, 0.57, 9.1, 10.0, 10.5], "r²SCAN+rVV10": [-0.25, 0.61, 8.7, 9.6, 10.2], "optB88-vdW": [-0.34, 0.51, 9.7, 10.4, 10.9], "RPBE": [-0.31, 0.51, 9.7, 10.4, 10.9], "bonds_at_the_saddle": "C–H 1.71 Å", "log10_prefactor": 14.9}, {"step": "CH3C(O)CHC(CH2)O* → CH3C(CH)O* + CH2CO*", "times": "3", "rev-vdW-DF2": [0.45, 1.24, -0.1, 2.2, 3.7], "r²SCAN+rVV10": [0.34, 1.3, -0.7, 1.6, 3.3], "optB88-vdW": [0.6, 1.35, -1.3, 1.2, 2.9], "RPBE": [0.26, 1.23, 0.1, 2.3, 3.8], "bonds_at_the_saddle": "C–C 2.13 Å", "log10_prefactor": 13.1}, {"step": "CH3C(CH)O* → CH3C(C)O* + H*", "times": "3", "rev-vdW-DF2": [0.83, 1.4, -0.4, 2.0, 3.7], "r²SCAN+rVV10": [0.82, 1.44, -0.8, 1.7, 3.4], "optB88-vdW": [0.81, 1.46, -1.0, 1.5, 3.3], "RPBE": [0.82, 1.51, -1.5, 1.1, 2.9], "bonds_at_the_saddle": "C–H 1.64 Å", "log10_prefactor": 14.3}, {"step": "CH3C(C)O* → CH3CC* + O*", "times": "3", "rev-vdW-DF2": [0.67, 1.56, -2.3, 0.6, 2.6], "r²SCAN+rVV10": [0.71, 1.67, -3.4, -0.4, 1.8], "optB88-vdW": [0.61, 1.42, -0.8, 1.8, 3.6], "RPBE": [0.74, 1.46, -1.2, 1.5, 3.3], "bonds_at_the_saddle": "C–O 2.23 Å", "log10_prefactor": 14.3}, {"step": "CH3CC* + H* → CH3CCH*", "times": "3", "rev-vdW-DF2": [-0.6, 0.58, 7.1, 8.2, 8.9], "r²SCAN+rVV10": [-0.57, 0.63, 6.7, 7.8, 8.6], "optB88-vdW": [-0.63, 0.66, 6.3, 7.5, 8.3], "RPBE": [-0.59, 0.69, 6.0, 7.2, 8.1], "bonds_at_the_saddle": "C–H 1.60 Å", "log10_prefactor": 13.3}, {"step": "CH3CCH* → CH3CCH(g)", "times": "3", "rev-vdW-DF2": [2.09, 2.09, -3.6, 0.1, 2.7], "r²SCAN+rVV10": [2.29, 2.29, -5.8, -1.7, 1.2], "optB88-vdW": [2.06, 2.06, -3.3, 0.4, 2.9], "RPBE": [1.3, 1.3, 4.8, 7.1, 8.6], "log10_prefactor": 18.5}, {"step": "CH2CO* → CH2CO(g)", "times": "3", "rev-vdW-DF2": [1.69, 1.69, 1.0, 4.0, 6.1], "r²SCAN+rVV10": [1.94, 1.94, -1.6, 1.8, 4.2], "optB88-vdW": [1.63, 1.63, 1.7, 4.6, 6.6], "RPBE": [0.87, 0.87, 9.8, 11.2, 12.3], "log10_prefactor": 18.9}, {"step": "H* + O* → OH*", "times": "3", "rev-vdW-DF2": [-1.08, 0.44, 9.0, 9.7, 10.2], "r²SCAN+rVV10": [-1.16, 0.5, 8.4, 9.2, 9.8], "optB88-vdW": [-1.0, 0.54, 7.9, 8.8, 9.5], "RPBE": [-1.16, 0.42, 9.2, 9.9, 10.4], "bonds_at_the_saddle": "O–H 1.62 Å", "log10_prefactor": 13.6}, {"step": "Rh* → Rh(s)", "reaction_energy_eV": {"rev-vdW-DF2": -0.7, "r²SCAN+rVV10": -0.77, "optB88-vdW": -0.65, "RPBE": -0.54}}]}, {"dose": "H2", "sum": "3/2 H2(g) + 3 OH* → 3 H2O(g)", "steps": [{"step": "H2(g) → H2*", "times": "3/2", "rev-vdW-DF2": [-0.05, 0.0, 5.8, 5.7, 5.7], "r²SCAN+rVV10": [-0.05, 0.0, 5.8, 5.7, 5.7], "optB88-vdW": [-0.07, 0.0, 5.8, 5.7, 5.7], "RPBE": [0.01, 0.01, 5.8, 5.7, 5.7]}, {"step": "H2* → 2 H*", "times": "3/2", "note": "Its top is the highest of several saddles.", "rev-vdW-DF2": [-0.52, 0.21, 8.6, 8.8, 9.0], "r²SCAN+rVV10": [-0.69, 0.15, 9.3, 9.4, 9.5], "optB88-vdW": [-0.55, 0.32, 7.4, 7.8, 8.1], "RPBE": [-0.46, 0.39, 6.7, 7.3, 7.7], "bonds_at_the_saddle": "H–H 1.30 Å", "log10_prefactor": 10.7}, {"step": "OH* + H* → H2O*", "times": "3", "rev-vdW-DF2": [0.85, 1.15, 1.0, 3.0, 4.5], "r²SCAN+rVV10": [0.95, 1.26, -0.2, 2.0, 3.6], "optB88-vdW": [0.98, 1.3, -0.6, 1.7, 3.3], "RPBE": [0.91, 1.28, -0.4, 1.9, 3.5], "bonds_at_the_saddle": "O–H 1.26 Å", "log10_prefactor": 13.1}, {"step": "H2O* → H2O(g)", "times": "3", "rev-vdW-DF2": [0.65, 0.65, 9.1, 10.1, 10.8], "r²SCAN+rVV10": [0.77, 0.77, 7.9, 9.1, 10.0], "optB88-vdW": [0.63, 0.63, 9.3, 10.3, 11.0], "RPBE": [0.27, 0.27, 13.0, 13.1, 13.1], "log10_prefactor": 15.9}]}]}, "competing_reactions": {"fastest_steps_of_each_reactant_and_ligand": {"Rh(acac)3*": [{"step": "Rh(acac)3* → Rh(acac)2* + acac*", "values": "as above"}, {"step": "Rh(acac)3* → Rh(acac)3(g)", "rev-vdW-DF2": [1.7, 1.7, 3.3, 6.4, 8.6], "r²SCAN+rVV10": [2.1, 2.1, -1.0, 2.8, 5.5], "optB88-vdW": [1.85, 1.85, 1.7, 5.1, 7.5], "RPBE": [-0.98, 0.0, 13.0, 13.1, 13.1], "log10_prefactor": 21.4}, {"step": "Rh(acac)3* → Rh(CH3C(O)CHC(CH2)O)(acac)2* + H*", "rev-vdW-DF2": [-2.0, 0.82, 5.1, 6.4, 7.3], "r²SCAN+rVV10": [-2.13, 0.82, 5.1, 6.4, 7.3], "optB88-vdW": [-2.23, 0.86, 4.7, 6.1, 7.0], "RPBE": [-1.53, 1.0, 3.2, 4.8, 5.9], "bonds_at_the_saddle": "C–H 1.78 Å", "log10_prefactor": 13.6}], "SiCl4*": [{"step": "SiCl4* → SiCl4(g)", "rev-vdW-DF2": [0.43, 0.43, 11.7, 12.3, 12.6], "r²SCAN+rVV10": [0.51, 0.51, 10.9, 11.6, 12.1], "optB88-vdW": [0.56, 0.56, 10.4, 11.2, 11.7], "RPBE": [-0.28, 0.0, 13.0, 13.1, 13.1], "log10_prefactor": 16.1}, {"step": "SiCl4* → SiCl3* + Cl*", "rev-vdW-DF2": [-1.37, 0.88, 3.3, 4.9, 6.0], "r²SCAN+rVV10": [-1.42, 1.02, 1.8, 3.7, 5.0], "optB88-vdW": [-1.32, 0.88, 3.3, 4.9, 6.0], "RPBE": [-0.91, 1.16, 0.3, 2.5, 4.0], "bonds_at_the_saddle": "Cl–Si 2.15 Å", "log10_prefactor": 12.6}], "H2*": [{"step": "H2* → H2(g)", "rev-vdW-DF2": [0.05, 0.05, 11.7, 11.7, 11.6], "r²SCAN+rVV10": [0.05, 0.05, 11.7, 11.7, 11.6], "optB88-vdW": [0.07, 0.07, 11.6, 11.5, 11.5], "RPBE": [-0.01, 0.0, 12.4, 12.3, 12.1], "log10_prefactor": 12.2}, {"step": "H2* → 2 H*", "values": "as above"}], "acac*": [{"step": "acac* → CH3C(O)CHC(CH2)O* + H*", "values": "as above"}]}, "the_precursor_alone": {"about": "One dose and purge of the precursor on the clean face at 400 °C, in rev-vdW-DF2's simulation.", "gases_given_off_less_taken_up_per_nm2": {"CH3CCH(g)": 10, "CH2CO(g)": 6.8, "H2(g)": 5.5, "CO(g)": 4.8, "Rh(acac)3(g)": -3.5, "H2O(g)": 1.9, "CO2(g)": 0.94}, "left_on_each_nm2": {"O*": 4.0, "OH*": 1.5, "CH3C(C)O*": 0.23, "CH3C(CH)O*": 0.067}, "one_of_its_routes": "3/2 RhSi(s) + Rh(acac)3(g) → 1/2 Rh5Si3(s) + 3 CH3CCH(g) + 3 CH2CO(g) + 3/2 H2(g) + 3 O*", "steps": [{"step": "Rh(acac)3(g) → Rh(acac)3*", "values": "as above"}, {"step": "Rh(acac)3* → Rh(acac)2* + acac*", "values": "as above"}, {"step": "Rh(acac)2* → Rh(acac)* + acac*", "values": "as above"}, {"step": "Rh(acac)* → Rh* + acac*", "values": "as above"}, {"step": "acac* → CH3C(O)CHC(CH2)O* + H*", "times": "3", "values": "as above"}, {"step": "CH3C(O)CHC(CH2)O* → CH3C(CH)O* + CH2CO*", "times": "3", "values": "as above"}, {"step": "CH3C(CH)O* → CH3C(C)O* + H*", "times": "3", "values": "as above"}, {"step": "CH3C(C)O* → CH3CC* + O*", "times": "3", "values": "as above"}, {"step": "CH3CC* + H* → CH3CCH*", "times": "3", "values": "as above"}, {"step": "CH3CCH* → CH3CCH(g)", "times": "3", "values": "as above"}, {"step": "CH2CO* → CH2CO(g)", "times": "3", "values": "as above"}, {"step": "2 H* → H2*", "times": "3/2", "note": "Its top is the highest of several saddles.", "rev-vdW-DF2": [0.52, 0.73, 6.4, 7.7, 8.5], "r²SCAN+rVV10": [0.69, 0.84, 5.3, 6.7, 7.7], "optB88-vdW": [0.55, 0.88, 4.9, 6.4, 7.5], "RPBE": [0.46, 0.84, 5.3, 6.7, 7.7], "bonds_at_the_saddle": "H–H 1.30 Å", "log10_prefactor": 14.1}, {"step": "H2* → H2(g)", "times": "3/2", "values": "as above"}, {"step": "Rh* → Rh(s)", "values": "as above"}, {"step": "5/2 RhSi(s) → 1/2 Rh5Si3(s) + Si*", "times": "3/5", "reaction_energy_eV": {"rev-vdW-DF2": 0.69, "r²SCAN+rVV10": 0.85, "optB88-vdW": 0.67, "RPBE": 0.67}}, {"step": "3/4 Rh(s) + Si* → 1/4 Rh3Si4(s)", "times": "4/3", "reaction_energy_eV": {"rev-vdW-DF2": -0.84, "r²SCAN+rVV10": -1.01, "optB88-vdW": -0.78, "RPBE": -0.84}}, {"step": "5/11 Rh3Si4(s) → 3/11 Rh5Si3(s) + Si*", "times": "11/15", "reaction_energy_eV": {"rev-vdW-DF2": 0.23, "r²SCAN+rVV10": 0.37, "optB88-vdW": 0.22, "RPBE": 0.23}}]}, "by_thermodynamics": {"about": "Each reactant's most favourable overall reaction by itself or with the film, whatever its rate, among the calculated solids and this network's gases, by rev-vdW-DF2's free energy at 300 °C.", "Rh(acac)3": {"reaction": "9 RhSi(s) + Rh(acac)3(g) → 2 Rh5Si3(s) + 3 SiO2(s) + 39/4 C(s) + 21/4 CH4(g)", "electronic energy, and free energy at 200, 300 and 400 °C with each gas at 1 bar, in eV": {"rev-vdW-DF2": [-16.01, -18.42, -18.85, -19.25], "r²SCAN+rVV10": [-17.09, -19.49, -19.93, -20.33], "optB88-vdW": [-16.74, -19.14, -19.58, -19.98], "RPBE": [-13.93, -16.34, -16.77, -17.17]}, "agreement": "The functionals agree on the sign at 300 °C, where they differ by up to 3.16 eV, or 17% of its mean size."}, "SiCl4": "none", "H2": "none"}, "decomposition_in_the_gas": {"method": "Single points in Gaussian bases in our DFT code, on PBE0-D3(BJ) structures, for the single steps that a search with the learned potential OrbMol-v2 found likeliest. Saddles have transition-state theory's rates, and bonds that break without one a ceiling, from rejoining at every collision. The rates are for 10 Pa of the vapour in 100 Pa of N2, and are forward ones alone, so less is lost where the products rejoin. Surfaces, chains and routes of several steps aren't counted, and can be far faster. Against 5 measured rates of silanes' and aluminium alkyls' eliminations at high pressure, the rates were off by a mean factor of 18.1 in ωB97M-V, 19.8 in PBE0-D3(BJ) and 86.0 in r²SCAN-D4. As free-energy barriers, in ωB97M-V, 8 differences between them of over 0.2 eV (0.68 on average) were 29% off, and 100% had the right sign. So ωB97M-V missed our pass mark (tenfold, with differences under 50% off and 85% right in sign). No transition metal's rate was checked, nor the slowing at low pressure. These rates aren't in the simulation.", "Rh(acac)3": {"fastest_at_400_°C": "Rh(acac)3 → Rh(acac)2 + acac", "log10 of a ceiling on the calculated channels' forward rate per second at 200, 300 and 400 °C": {"ωB97M-V": [-8.3, -3.0, 0.8], "PBE0-D3(BJ)": [-8.3, -2.9, 0.8], "r²SCAN-D4": [-11.1, -5.8, -1.7], "ωB97M(2)": [-11.8, -5.9, -1.7]}}, "SiCl4": {"fastest_at_400_°C": "SiCl4 → SiCl3 + Cl", "log10 of a ceiling on the calculated channels' forward rate per second at 200, 300 and 400 °C": {"ωB97M-V": [-33.7, -25.2, -19.3], "PBE0-D3(BJ)": [-31.8, -23.6, -18.0], "r²SCAN-D4": [-31.6, -23.5, -17.9], "ωB97M(2)": [-33.3, -24.9, -19.1], "CCSD(T)": [-32.7, -24.4, -18.6]}}, "H2": {"fastest_at_400_°C": "H2 → 2 H", "log10 of a ceiling on the calculated channels' forward rate per second at 200, 300 and 400 °C": {"ωB97M-V": [-39.8, -31.6, -25.8], "PBE0-D3(BJ)": [-38.0, -30.1, -24.5], "r²SCAN-D4": [-39.4, -31.3, -25.6], "ωB97M(2)": [-39.8, -31.6, -25.8], "CCSD(T)": [-40.2, -31.9, -26.1]}}}}, "simulated_growth": {"about": "Simulated every 25 °C. Growth is the metal's atoms a nm² in the last cycle, and counts from 0.15. It's unlimited, as in chemical vapour deposition, if it's over 30 or if a dose of the precursor by itself still deposits over a quarter as much after 200 to 1,900 s of it, on the shared steps, which lack any traps or routes that this cycle's add. That deposit may then still be changing, by tenfold or more. What one reactant deposits otherwise is named at about that share, and etching is a net loss of the metal. Such rates assume an endless supply of gas. Self-limited growth needn't be saturated, since the cycle may clear the residues that stop a reactant by itself. A window is where growth is self-limited, the metal's share of the deposit is within 9 at.% of the film's, the precursor doesn't go on depositing with its residues, and no foreign solid is named. One is named only if it's favoured at the end of every dose (in unlimited growth, of the precursor's), among the elements and the incomplete set of compounds, nearly all binary, that were calculated. The face also has to hold over one atom a nm² of each of its foreign elements, even if only in whole ligands, so a solid may be favoured within a window too. Of several, the one that gains most for each of its atoms is named, though another may be more stable. Here the precursor by itself gets up to 2,900 s, which end in up to 600 doses of 2 s. Wherever growth passed those tests as self-limited, up to five cycles were also run with the precursor's dose 100 times as long, and likewise with that of any co-reactant with Al or Zn. The precursor's part of a deposit is its metal, and that co-reactant's is all the rest. Unless that part was then under 4.5 atoms a nm², or under 7.5 times the usual growth, whole runs followed with the dose 10 and 100 times as long, and one that swings gives its mean. A rise from one length to the next is steep if each usual dose's length adds over 0.15 atoms a nm², and over a quarter of the usual growth. Growth doesn't count as self-limited where that part passes 45 atoms a nm² (80 for the precursor on a metal, with a co-reactant of Si or B, or with one of Al or Zn where the precursor alone deposits under 0.15) with or after a steep rise, even if it then levels off. Where the hundredfold dose gave under 45, but over 13.5 and over 22.5 times the usual growth, a dose 1,000 times as long was run too, which counts only if its own rise is steep. All those runs start from the clean face, which a longer dose can poison sooner, so a rise can be missed. The amounts are given up to 400 °C, and not for the further runs. All four functionals put every checked deposition from a halide, a carbonyl or RuO4 too far uphill, by about half of its enthalpy's mean size, so a lack of growth, or etching, may be false even where they agree.", "doubt": "Any metal from the precursor by itself grows at this compound face's rates, though it would soon cover the face, so such growth may be false. The precursor's carbon has no sink in the model's main runs, so any that stays shuts the face, and limits the growth by assumption. A lack of deposition by the precursor alone, or a window's upper end, is therefore no sign that it's stable. In the other limit, if its carbon can also become graphite with no barrier, which may be too easy, the precursor alone first goes on depositing at 375 °C in rev-vdW-DF2. Only bare C atoms and chains become graphite, so any other fragments can jam the face, and delay that by over 100 K. Growth counts as self-limited at 475 to 500 °C in rev-vdW-DF2, though it's unlimited at a lower temperature. Only thresholds tell the two apart, so it may still rise in step with the dose.", "rev-vdW-DF2": {"outcomes": {"50 to 100 °C": "no growth of RhSi", "125 °C": "no growth of RhSi, with solid SiO2 favoured", "150 to 200 °C": "no growth of RhSi, with solid C favoured", "225 to 250 °C": "no growth of RhSi, with solid SiO2 favoured", "275 to 350 °C": "self-limited growth, off the film's composition, with solid C favoured", "375 °C": "self-limited growth, off the film's composition", "400 to 450 °C": "unlimited growth, off the film's composition, with solid C favoured", "475 to 500 °C": "self-limited growth, off the film's composition", "525 to 650 °C": "unlimited growth, off the film's composition, with solid SiO2 favoured"}, "°C": [100, 150, 200, 250, 300, 350, 400], "Rh in a cycle": [0, 0, 0, 0.059, 0.55, 2.0, 3.5], "Si in a cycle": [0, 0, 0, 0.025, 0.13, 0.37, 0.55], "Rh from the precursor alone, with no sink for its carbon": [0, 0, 0, 0, 0, 0, 1.6], "Rh from the precursor alone, if its residues can form solids, and its carbon graphite, with no barrier": [0, 0, 0, 0, 0, 0, 1.8], "C left in broken ligands by its first dose": [8.4, 12, 12, 13, 14, 7.7, 0.96], "at_250_°C_where_the_cycles_give_no_growth": {"left_on_each_nm2": {"CH3C(CH)O*": 5.1, "Cl*": 1.5, "CH3C(C)O*": 0.14, "OH*": 0.065}, "most_limiting_step": "CH3CCH* → CH3CCH(g), in the dose and purge of SiCl4. Its barrier on the bare face is 2.09 eV. Made ten times faster both ways, it raises the growth a few cycles later from 0.059 to 0.1, the most of 29 tried that pile up no residue. Over the last 20 of 200 more cycles the mean growth is 0.1 with that haste, and 0.059 without."}}, "r²SCAN+rVV10": {"outcomes": {"50 to 150 °C": "no growth of RhSi", "175 to 275 °C": "no growth of RhSi, with solid SiO2 favoured", "300 °C": "no growth of RhSi", "325 to 650 °C": "self-limited growth, off the film's composition"}, "°C": [100, 150, 200, 250, 300, 350, 400], "Rh in a cycle": [0, 0, 0, 0, 0.094, 0.59, 2.0], "Si in a cycle": [0, 0, 0, 0, 0.024, 0.11, 0.29], "Rh from the precursor alone, with no sink for its carbon": [0, 0, 0, 0, 0, 0, 0], "Rh from the precursor alone, if its residues can form solids, and its carbon graphite, with no barrier": [0, 0, 0, 0, 0, 0, 0], "C left in broken ligands by its first dose": [8.5, 9.0, 12, 14, 15, 14, 8.5], "at_300_°C_where_the_cycles_give_no_growth": {"left_on_each_nm2": {"CH3C(CH)O*": 4.8, "Cl*": 1.1, "CH3C(C)O*": 0.29, "OH*": 0.17}, "most_limiting_step": "CH3CCH* → CH3CCH(g), in the dose and purge of Rh(acac)3. Its barrier on the bare face is 2.29 eV. Made ten times faster both ways, it raises the growth a few cycles later from 0.094 to 0.2, the most of 34 tried that pile up no residue. Over the last 20 of 200 more cycles the mean growth is 0.2 with that haste, and 0.094 without."}}, "optB88-vdW": {"outcomes": {"50 to 75 °C": "no growth of RhSi", "100 to 150 °C": "no growth of RhSi, with solid SiO2 favoured", "175 °C": "no growth of RhSi, with solid C favoured", "200 to 225 °C": "no growth of RhSi, with solid SiO2 favoured", "250 °C": "no growth of RhSi, with solid C favoured", "275 °C": "self-limited growth, off the film's composition, with solid C favoured", "300 °C": "self-limited growth, off the film's composition, with solid SiO2 favoured", "325 to 650 °C": "self-limited growth, off the film's composition"}, "°C": [100, 150, 200, 250, 300, 350, 400], "Rh in a cycle": [0, 0, 0, 0.13, 1.0, 2.5, 3.3], "Si in a cycle": [0, 0, 0, 0.018, 0.11, 0.45, 0.76], "Rh from the precursor alone, with no sink for its carbon": [0, 0, 0, 0, 0, 0, 0], "Rh from the precursor alone, if its residues can form solids, and its carbon graphite, with no barrier": [0, 0, 0, 0, 0, 0, 0], "C left in broken ligands by its first dose": [8.7, 13, 13, 12, 8.5, 0.94, 0], "at_250_°C_where_the_cycles_give_no_growth": {"left_on_each_nm2": {"CH3C(CH)O*": 3.5, "Cl*": 2.5, "OH*": 0.8, "CH3*": 0.53}, "most_limiting_step": "CH3CCH* → CH3CCH(g), in the dose and purge of SiCl4. Its barrier on the bare face is 2.06 eV. Made ten times faster both ways, it raises the growth a few cycles later from 0.13 to 0.22, the most of 34 tried that pile up no residue. Over the last 20 of 200 more cycles the mean growth is 0.23 with that haste, and 0.13 without."}}, "RPBE": {"outcomes": {"50 to 650 °C": "no growth of RhSi"}, "°C": [100, 150, 200, 250, 300, 350, 400], "Rh in a cycle": [0, 0, 0, 0, 0, 0, 0], "Si in a cycle": [0, 0, 0, 0, 0, 0, 0], "Rh from the precursor alone, with no sink for its carbon": [0, 0, 0, 0, 0, 0, 0], "Rh from the precursor alone, if its residues can form solids, and its carbon graphite, with no barrier": [0, 0, 0, 0, 0, 0, 0], "C left in broken ligands by its first dose": [0, 0, 0, 0, 0, 0, 0], "at_400_°C_where_the_cycles_give_no_growth": {"left_on_each_nm2": {}}}, "rev-vdW-DF2, if every adsorbate crowds every other": {"50 to 100 °C": "no growth of RhSi", "125 °C": "no growth of RhSi, with solid SiO2 favoured", "150 to 250 °C": "no growth of RhSi, with solid C favoured", "275 to 350 °C": "self-limited growth, off the film's composition, with solid C favoured", "375 to 525 °C": "self-limited growth, off the film's composition", "550 to 650 °C": "unlimited growth, off the film's composition, with solid SiO2 favoured"}, "rev-vdW-DF2, if a metal atom can join or leave the film with one halogen, as at a kink": {"50 to 100 °C": "no growth of RhSi", "125 °C": "no growth of RhSi, with solid SiO2 favoured", "150 to 200 °C": "no growth of RhSi, with solid C favoured", "225 to 250 °C": "no growth of RhSi, with solid SiO2 favoured", "275 to 350 °C": "self-limited growth, off the film's composition, with solid C favoured", "375 °C": "self-limited growth, off the film's composition", "400 to 450 °C": "unlimited growth, off the film's composition, with solid C favoured", "475 to 500 °C": "self-limited growth, off the film's composition", "525 to 650 °C": "unlimited growth, off the film's composition, with solid SiO2 favoured"}}, "one_simulated_cycle": {"about": "Cycle 100 of rev-vdW-DF2's simulation at 325 °C, on each nm². Only the largest amounts are given.", "doses": [{"dose": "Rh(acac)3", "gases_given_off_less_taken_up": {"H2(g)": 2.3, "CH2CO(g)": 2.1, "CO(g)": 1.8, "CH3CCH(g)": 1.8, "Rh(acac)3(g)": -1.2, "C2H2(g)": 0.35, "H2O(g)": 0.13}, "left_after_its_purge": {"CH3C(CH)O*": 2.8, "OH*": 1.1, "CH3C(C)O*": 0.99, "O*": 0.66, "Cl*": 0.35}, "change_in_solids": {"Rh(s)": 1.2}}, {"dose": "SiCl4", "gases_given_off_less_taken_up": {"CH3CCH(g)": 0.67, "SiCl4(g)": -0.25, "H2(g)": 0.069, "H2O(g)": 0.046, "C2H2(g)": 0.046, "CO2(g)": 0.035, "CO(g)": 0.017}, "left_after_its_purge": {"CH3C(CH)O*": 1.9, "Cl*": 1.4, "CH3C(C)O*": 1.2, "OH*": 1.2, "O*": 1.2}, "change_in_solids": {"Rh(s)": -0.5, "Rh2Si(s)": 0.25}}, {"dose": "H2", "gases_given_off_less_taken_up": {"H2(g)": -2.9, "H2O(g)": 2.4, "HCl(g)": 1.0, "CH3CCH(g)": 0.76, "CH3CHCH2(g)": 0.098, "CO(g)": 0.054, "CO2(g)": 0.032}, "left_after_its_purge": {"CH3C(CH)O*": 1.5, "CH3C(C)O*": 0.59, "OH*": 0.56, "Cl*": 0.35, "O*": 0.23, "CH3CC*": 0.081}, "change_in_solids": {}}]}, "simulated_window_up_to_400_°C": {"rev-vdW-DF2": "none", "r²SCAN+rVV10": "none", "optB88-vdW": "none", "RPBE": "none", "agreement": "No functional has one.", "rev-vdW-DF2, if every adsorbate crowds every other": "none", "rev-vdW-DF2, if a metal atom can join or leave the film with one halogen, as at a kink": "none", "self-limited growth, without the window's other conditions": {"rev-vdW-DF2": "275 to 375 °C", "r²SCAN+rVV10": "325 to 400 °C", "optB88-vdW": "275 to 400 °C", "RPBE": "none"}}}